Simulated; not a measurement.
{"formula": "As2O5", "space_group": "P2_12_12_1", "property": "relaxed structure and ground state", "method": {"name": "r²SCAN0", "program": "dft", "in_general": "The crystal is relaxed with density functional theory in a plane-wave PAW code, using r²SCAN0, a hybrid of r²SCAN with a quarter of exact exchange, with spin. DFT starts from a learned potential's guess (PET-MAD or PET-OMat) where that lies near the starting structure, and from the starting structure too where the guess goes far. A few collinear magnetic orders are tried wherever a moment survives, and the relaxation keeps the starting symmetry unless such an order lowers it. All this is at 0 K, for perfectly ordered crystals, without zero-point energy, spin–orbit coupling, a Hubbard U or long-range dispersion forces. Here r²SCAN relaxes each crystal first and searches its magnetic orders. r²SCAN0 then relaxes it again on a coarser k-mesh, and its energy is corrected to the usual mesh by the change that r²SCAN shows between the two. In HSE06, where we tested it, that leaves an error of about 2 meV per atom in an insulator, and up to 20 in a metal. Where both functionals give a crystal no moments and a gap of over 0.15 eV, and r²SCAN shows that the coarser mesh displaces its structure, that is corrected in the same way."}, "values": {"volume_Å3_per_atom": 11.95, "density_g_per_cm3": 4.56, "formation_energy_eV_per_atom": -1.23, "band_gap_eV": 5.25, "least_direct_gap_eV": 5.25, "magnetic_order": "none"}, "structure": {"cell": {"a": 4.607, "b": 8.42, "c": 8.627}, "sites": [["As", "4a", 0.1157, 0.0332, 0.2836], ["As", "4a", 0.1222, 0.6524, 0.9022], ["O", "4a", 0.0464, 0.0064, 0.4731], ["O", "4a", 0.1001, 0.313, 0.5407], ["O", "4a", 0.1367, 0.1054, 0.7517], ["O", "4a", 0.1717, 0.5178, 0.3318], ["O", "4a", 0.2123, 0.2233, 0.2544]], "relaxed_in": "r²SCAN0", "starting_structure": "a measured one from the Crystallography Open Database", "before_relaxation": {"space_group": "P2_12_12_1", "cell": {"a": 4.626, "b": 8.45, "c": 8.646}, "sites": [["As", "4a", 0.116, 0.0326, 0.2836], ["As", "4a", 0.1216, 0.6525, 0.9015], ["O", "4a", 0.05, 0.0061, 0.4743], ["O", "4a", 0.0951, 0.3166, 0.5403], ["O", "4a", 0.1329, 0.1061, 0.7547], ["O", "4a", 0.1683, 0.5155, 0.3324], ["O", "4a", 0.2112, 0.2257, 0.251]]}}, "measured": ["Measured at an unlisted temperature: a = 4.626 Å, b = 8.450 Å and c = 8.646 Å (Jansen, Angewandte Chemie, 1977; COD 9012846). The relaxed volume is 1.0% smaller. In the measured cell, the relaxed fractional coordinates put every atom within 0.04 Å of its measured place."], "notes_on_the_results": {"notes": ["Relaxed As₂O₅: space group P2_12_12_1, 28 atoms in the primitive cell, 11.95 Å³ per atom, 4.56 g/cm³", "Neighbours: As1 has 4 O (2 at 1.66 and 2 at 1.68 Å) [AsO₄ tetrahedron, angles 101 to 118°]. As2 has 6 O at 1.77 to 1.83 Å [AsO₆ octahedron, angles 84 to 96°]. O1, O2, O3, O4 and O5 have 2 As at 1.66 to 1.83 Å (124 to 137° apart).", "Formation energy: −1.230 eV per atom, from grey As (space group R-3m) and O₂ molecules.", "Magnetism: no moments.", "r²SCAN had relaxed the crystal to 12.24 Å³ per atom.", "Band gap (r²SCAN0): 5.25 eV, direct, at Γ. On this structure r²SCAN's gap is 2.80 eV, and direct."]}, "run_times": {"this_calculation": ["r²SCAN single point, 3 runs (28 atoms): from 11 s (108 k-points) to 14 s (45 k-points, spin-polarised) on 16 vCPUs (AMD EPYC), summing to 37 s.", "r²SCAN single point (28 atoms, 16 k-points): 11 s on 4 vCPUs (AMD EPYC).", "r²SCAN relaxation (28 atoms, 45 k-points, 6 steps): 14 s on 16 vCPUs (AMD EPYC).", "r²SCAN0 relaxation (28 atoms, 16 k-points, 6 steps): 52 s on 16 vCPUs (AMD EPYC).", "r²SCAN single point with band energies (28 atoms, 45 k-points, bands at 52 k-points): 10 s on 16 vCPUs (AMD EPYC).", "r²SCAN single point with band energies (28 atoms, 45 k-points, bands at 4 k-points): 32 s on 4 vCPUs (AMD EPYC).", "r²SCAN0 single point (28 atoms, 45 k-points): 27 s on 16 vCPUs (AMD EPYC).", "Together these used 40 vCPU-minutes."]}}